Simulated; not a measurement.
{"material": "amorphous Y₂Zr₂O₇ on Ge", "family": "amorphous insulators on silicon, germanium and other cubic channels", "design": {"channel": "Ge", "host": "Zr", "guest": "Y", "share": 0.5, "nitrogen": 0}, "what": "one periodic stack of amorphous Y₂Zr₂O₇ and Ge(001), with two interfaces", "formula": "Y22Zr22Ge88O93", "method": "A stack is periodic, with two abrupt interfaces on Ge(001), and has no native oxide, interlayer, hydrogen or fixed charge. The insulator has just enough extra anions to take the electrons of the faces' cut bonds. The insulator was melted and quenched between the faces by the learned potential PET-MAD, with every mass set to 25 u, under restraints that keep the channel whole, its back bonds free of anions, the anions apart and the film unpolarised. Then r²SCAN relaxed it for up to about eight steps at one k-point, with the channel's inner planes held, and lined up the two sides by the potentials at their atoms. The insulator's edges are medians over 6 cells of the glass alone, which PET-MAD quenched and r²SCAN relaxed. They are from PBE0 with 1/ε∞ of exact exchange, in one snapshot of PET-MAD's zero-point and 300 K vibrations. The channel's edges are HSE06's at r²SCAN's lattice, with the valence edge raised as spin–orbit coupling raises r²SCAN's. The code is our DFT code, but for the channel's lattice and spin–orbit shift and the glass's ε∞, which are VASP's.", "check_against_measurements": {"summary": "This method failed its check, against internal photoemission from one group on 12 channels and photoemission from seven groups on silicon. Between channels, a change in the insulator's conduction edge over the channel's valence edge was 0.68 eV off (root mean square), where 0.5 was allowed and predicting no change gives 0.70. A change of insulator was 0.69 eV off for electrons, against 0.64, and 0.87 for holes, against 0.92. Without silica, both were about twice as far off as predicting no change. Against internal photoemission, the conduction edges of insulators other than silica lay 0.5 eV too low on silicon, on average, and 0.5 eV too high on germanium. Barriers for holes were 0.7 eV too high on average, and Al₂O₃'s and HfO₂'s on silicon 0.9 to 2.3 eV too high. Nine of the alloy channels weren't compared, SiGe among them. The channel's gap, which the barrier for electrons subtracts, is unchecked, as are the density, the permittivity and the bonds.", "properties": {}}, "caveats": ["The potential feels no long-range field, and it sets where the ions near the interface end up, and so the interface's dipole. Melting eight pairs again in r²SCAN moved their mean barriers by up to 0.7 eV, and the standard errors leave that out.", "A stack has a gap if r²SCAN gives it over 0.3 eV at its one k-point. The others are averaged in, and the mean is unsound if they are the majority.", "By our own rule, a cell is partly crystallised if its cations' strongest Bragg peak is over half a perfect crystal's. Glassy ones have 0.15 to 0.4 of it, and some lie between.", "The hybrid's gaps of these glasses can miss those of real films by about 2 eV either way. Silica's is 9.9 eV against a measured 8.9 (Afanas'ev and Stesmans, 2000)."], "this_stack": {"electron_barrier_ev": 1.945, "hole_barrier_ev": 3.164, "r2scan_gap_at_one_k_point_ev": 0.82}, "mean_of_all_stacks": {"electron_barrier_ev": 2.474, "hole_barrier_ev": 2.634, "percent_with_a_gap": 100.0}, "partly_crystallised": false, "strongest_bragg_peak_of_the_cations": 0.345, "mean_atom_of_the_channel_faces": {"bonds_to_insulator_anions": 2.25, "bonds_to_insulator_cations": 0.0, "bonds_along_the_face": 0.0, "share_with_under_four_bonds": 0.0}, "largest_force_left_ev_angstrom": 0.087, "quench_ps": 13.8, "structure_from_learned_potential": {"lattice_angstrom": [[11.361, 0.0, 0.0], [0.0, 11.361, 0.0], [0.0, 0.0, 30.257]], "sites_fractional": [["Ge", 0.0202, 0.0124, 0.4764], ["Ge", 0.2498, 0.2091, 0.471], ["Ge", 0.0002, 0.4757, 0.4671], ["Ge", 0.2689, 0.7828, 0.4833], ["Ge", 0.5537, 0.0151, 0.4736], ["Ge", 0.7624, 0.2781, 0.4721], ["Ge", 0.5167, 0.5174, 0.4651], ["Ge", 0.7328, 0.7132, 0.4699], ["Ge", 0.1431, 0.3653, 0.4243], ["Ge", 0.3919, 0.1055, 0.4248], ["Ge", 0.1217, 0.8658, 0.4287], ["Ge", 0.3756, 0.6447, 0.4261], ["Ge", 0.6301, 0.3794, 0.4201], ["Ge", 0.8832, 0.1326, 0.4283], ["Ge", 0.6419, 0.8693, 0.4238], ["Ge", 0.8749, 0.6083, 0.4223], ["Ge", 0.0061, 0.2507, 0.3774], ["Ge", 0.2486, 0.992, 0.3785], ["Ge", 0.9974, 0.746, 0.3786], ["Ge", 0.257, 0.5067, 0.3785], ["Ge", 0.4998, 0.2477, 0.3773], ["Ge", 0.7593, 0.0055, 0.3783], ["Ge", 0.5041, 0.7558, 0.3765], ["Ge", 0.7503, 0.4995, 0.3728], ["Ge", 0.125, 0.125, 0.3285], ["Ge", 0.375, 0.375, 0.3285], ["Ge", 0.125, 0.625, 0.3285], ["Ge", 0.375, 0.875, 0.3285], ["Ge", 0.625, 0.125, 0.3285], ["Ge", 0.875, 0.375, 0.3285], ["Ge", 0.625, 0.625, 0.3285], ["Ge", 0.875, 0.875, 0.3285], ["Ge", 0.0, 0.0, 0.2816], ["Ge", 0.25, 0.25, 0.2816], ["Ge", 0.0, 0.5, 0.2816], ["Ge", 0.25, 0.75, 0.2816], ["Ge", 0.5, 0.0, 0.2816], ["Ge", 0.75, 0.25, 0.2816], ["Ge", 0.5, 0.5, 0.2816], ["Ge", 0.75, 0.75, 0.2816], ["Ge", 0.125, 0.375, 0.2347], ["Ge", 0.375, 0.125, 0.2347], ["Ge", 0.125, 0.875, 0.2347], ["Ge", 0.375, 0.625, 0.2347], ["Ge", 0.625, 0.375, 0.2347], ["Ge", 0.875, 0.125, 0.2347], ["Ge", 0.625, 0.875, 0.2347], ["Ge", 0.875, 0.625, 0.2347], ["Ge", 0.0, 0.25, 0.1877], ["Ge", 0.25, 0.0, 0.1877], ["Ge", 0.0, 0.75, 0.1877], ["Ge", 0.25, 0.5, 0.1877], ["Ge", 0.5, 0.25, 0.1877], ["Ge", 0.75, 0.0, 0.1877], ["Ge", 0.5, 0.75, 0.1877], ["Ge", 0.75, 0.5, 0.1877], ["Ge", 0.125, 0.125, 0.1408], ["Ge", 0.375, 0.375, 0.1408], ["Ge", 0.125, 0.625, 0.1408], ["Ge", 0.375, 0.875, 0.1408], ["Ge", 0.625, 0.125, 0.1408], ["Ge", 0.875, 0.375, 0.1408], ["Ge", 0.625, 0.625, 0.1408], ["Ge", 0.875, 0.875, 0.1408], ["Ge", 0.9977, 0.0033, 0.0909], ["Ge", 0.2525, 0.2474, 0.0903], ["Ge", 0.9951, 0.5063, 0.0911], ["Ge", 0.2378, 0.7633, 0.0938], ["Ge", 0.4981, 0.9984, 0.0925], ["Ge", 0.749, 0.25, 0.0931], ["Ge", 0.488, 0.5107, 0.0944], ["Ge", 0.7496, 0.7509, 0.091], ["Ge", 0.13, 0.3866, 0.0449], ["Ge", 0.3737, 0.111, 0.0424], ["Ge", 0.1263, 0.8884, 0.0411], ["Ge", 0.3632, 0.6452, 0.0478], ["Ge", 0.6169, 0.3826, 0.0534], ["Ge", 0.8659, 0.1205, 0.0422], ["Ge", 0.6195, 0.8733, 0.0438], ["Ge", 0.8678, 0.6299, 0.0391], ["Ge", 0.9711, 0.2847, 0.0043], ["Ge", 0.2667, 0.9818, 0.9821], ["Ge", 0.992, 0.771, 0.9917], ["Ge", 0.2303, 0.5456, 0.9961], ["Ge", 0.5203, 0.2405, 0.0064], ["Ge", 0.7483, 0.981, 0.9913], ["Ge", 0.5078, 0.7336, 0.996], ["Ge", 0.7103, 0.5041, 0.997], ["Zr", 0.5552, 0.9007, 0.5953], ["O", 0.07, 0.3077, 0.7993], ["Y", 0.3233, 0.199, 0.9145], ["O", 0.5538, 0.5271, 0.6164], ["Zr", 0.4404, 0.0141, 0.8026], ["O", 0.8862, 0.5402, 0.5871], ["O", 0.0575, 0.8784, 0.7582], ["O", 0.0639, 0.5537, 0.5091], ["O", 0.3036, 0.236, 0.6209], ["Zr", 0.3555, 0.3265, 0.7327], ["O", 0.6859, 0.515, 0.6892], ["O", 0.6916, 0.7164, 0.8656], ["O", 0.35, 0.0887, 0.8541], ["O", 0.7963, 0.6945, 0.6513], ["O", 0.6074, 0.6308, 0.4923], ["O", 0.3056, 0.5066, 0.5839], ["O", 0.1582, 0.2256, 0.8752], ["O", 0.3241, 0.9207, 0.5047], ["O", 0.0429, 0.0386, 0.8411], ["O", 0.8612, 0.3496, 0.7479], ["O", 0.6458, 0.1438, 0.4817], ["Y", 0.819, 0.8083, 0.9098], ["Zr", 0.6844, 0.7974, 0.8061], ["Y", 0.6959, 0.4863, 0.7629], ["O", 0.0114, 0.7999, 0.932], ["Y", 0.5121, 0.3273, 0.833], ["O", 0.3152, 0.278, 0.7958], ["Zr", 0.2711, 0.0303, 0.5561], ["O", 0.1801, 0.0885, 0.9536], ["O", 0.4378, 0.3155, 0.9634], ["O", 0.4991, 0.7811, 0.9405], ["O", 0.6554, 0.1902, 0.9814], ["O", 0.0243, 0.2833, 0.9487], ["O", 0.5002, 0.4281, 0.7674], ["O", 0.5401, 0.9288, 0.8526], ["O", 0.8395, 0.8036, 0.7701], ["O", 0.6365, 0.0497, 0.6173], ["O", 0.5991, 0.8611, 0.6642], ["O", 0.2299, 0.7224, 0.7324], ["O", 0.8695, 0.9291, 0.626], ["O", 0.8078, 0.1237, 0.8022], ["O", 0.1449, 0.1033, 0.493], ["O", 0.8387, 0.6142, 0.92], ["O", 0.5506, 0.2702, 0.5987], ["O", 0.3179, 0.5575, 0.9459], ["Zr", 0.6206, 0.3737, 0.6496], ["Y", 0.819, 0.1112, 0.6504], ["O", 0.2875, 0.4827, 0.7296], ["O", 0.4039, 0.0341, 0.9444], ["Y", 0.1688, 0.7139, 0.9014], ["O", 0.8498, 0.3811, 0.9842], ["O", 0.3338, 0.9377, 0.6845], ["Y", 0.4682, 0.1379, 0.6525], ["O", 0.7939, 0.3637, 0.6295], ["Zr", 0.1319, 0.2476, 0.632], ["Zr", 0.4817, 0.8802, 0.715], ["Zr", 0.4666, 0.4697, 0.9276], ["O", 0.1227, 0.0981, 0.5948], ["Y", 0.4184, 0.6175, 0.7627], ["O", 0.4794, 0.0722, 0.7267], ["O", 0.9994, 0.1803, 0.6732], ["Zr", 0.2212, 0.8045, 0.7958], ["O", 0.6123, 0.9275, 0.7666], ["Y", 0.6753, 0.1095, 0.7463], ["O", 0.9643, 0.6488, 0.7161], ["O", 0.569, 0.5916, 0.9833], ["O", 0.6125, 0.6584, 0.7761], ["O", 0.3685, 0.3739, 0.8821], ["Y", 0.1994, 0.4546, 0.8289], ["Y", 0.1299, 0.5824, 0.5731], ["Zr", 0.1744, 0.1504, 0.8147], ["Zr", 0.7291, 0.5381, 0.8735], ["O", 0.1028, 0.6171, 0.9724], ["O", 0.0548, 0.3603, 0.5891], ["Y", 0.9071, 0.8365, 0.6929], ["O", 0.4687, 0.3209, 0.6821], ["O", 0.5757, 0.9729, 0.531], ["Zr", 0.9643, 0.6663, 0.7879], ["Y", 0.0315, 0.117, 0.9094], ["O", 0.6643, 0.4424, 0.9412], ["Y", 0.6631, 0.1525, 0.5563], ["O", 0.0831, 0.8978, 0.6636], ["O", 0.6994, 0.3828, 0.8218], ["O", 0.5503, 0.5103, 0.8716], ["O", 0.2737, 0.6894, 0.5296], ["O", 0.0045, 0.7529, 0.5849], ["O", 0.407, 0.8318, 0.776], ["Y", 0.4448, 0.622, 0.5605], ["Zr", 0.9273, 0.981, 0.791], ["O", 0.8472, 0.8535, 0.9847], ["Zr", 0.1401, 0.5777, 0.7106], ["O", 0.4706, 0.6978, 0.698], ["O", 0.8383, 0.0099, 0.7204], ["Y", 0.8735, 0.2982, 0.8249], ["O", 0.0805, 0.5372, 0.7763], ["O", 0.5631, 0.1453, 0.8073], ["O", 0.0447, 0.1153, 0.7607], ["O", 0.6703, 0.2102, 0.6834], ["O", 0.1071, 0.5313, 0.8825], ["O", 0.268, 0.8499, 0.9483], ["Zr", 0.8355, 0.7095, 0.5809], ["Y", 0.6903, 0.0669, 0.8631], ["Zr", 0.4133, 0.8966, 0.9031], ["O", 0.4607, 0.4583, 0.5145], ["O", 0.6492, 0.7448, 0.5872], ["O", 0.7217, 0.979, 0.9328], ["O", 0.0706, 0.748, 0.8321], ["O", 0.4331, 0.7665, 0.6097], ["O", 0.2037, 0.8857, 0.5846], ["Y", 0.2588, 0.7931, 0.6456], ["O", 0.9116, 0.3664, 0.4952], ["Y", 0.8795, 0.517, 0.664], ["O", 0.2129, 0.2294, 0.707], ["Zr", 0.0268, 0.9321, 0.594], ["O", 0.8126, 0.914, 0.844], ["Y", 0.1602, 0.0155, 0.7142], ["Zr", 0.7435, 0.2764, 0.9309], ["Zr", 0.6059, 0.6726, 0.6527], ["O", 0.0523, 0.4187, 0.6861], ["O", 0.8472, 0.1791, 0.5809], ["O", 0.6116, 0.2369, 0.891], ["O", 0.8311, 0.5739, 0.8129], ["Zr", 0.0195, 0.2869, 0.7315], ["O", 0.8105, 0.749, 0.5174], ["O", 0.321, 0.2062, 0.5243], ["O", 0.8468, 0.1693, 0.892], ["Zr", 0.8808, 0.3511, 0.5679], ["O", 0.8497, 0.3986, 0.8875], ["O", 0.2887, 0.8367, 0.8602], ["O", 0.1533, 0.6298, 0.6472], ["Y", 0.9798, 0.4829, 0.9311], ["O", 0.9845, 0.9642, 0.5293], ["O", 0.4096, 0.019, 0.5956], ["O", 0.7241, 0.3213, 0.5281], ["O", 0.2578, 0.0043, 0.7808], ["Y", 0.3878, 0.3441, 0.5686], ["O", 0.2869, 0.6291, 0.815]]}, "structure_after_r2scan": {"lattice_angstrom": [[11.361, 0.0, 0.0], [0.0, 11.361, 0.0], [0.0, 0.0, 30.257]], "sites_fractional": [["Ge", 0.0163, 0.0143, 0.4749], ["Ge", 0.2463, 0.2087, 0.4702], ["Ge", 0.9952, 0.474, 0.4666], ["Ge", 0.2663, 0.7825, 0.4817], ["Ge", 0.5501, 0.0141, 0.4727], ["Ge", 0.757, 0.2774, 0.471], ["Ge", 0.5145, 0.518, 0.4649], ["Ge", 0.7309, 0.7133, 0.469], ["Ge", 0.1404, 0.3667, 0.4245], ["Ge", 0.3883, 0.106, 0.4249], ["Ge", 0.118, 0.8669, 0.4287], ["Ge", 0.3747, 0.6452, 0.4261], ["Ge", 0.6267, 0.3796, 0.42], ["Ge", 0.88, 0.1341, 0.4285], ["Ge", 0.6402, 0.8696, 0.4237], ["Ge", 0.8726, 0.608, 0.4222], ["Ge", 0.005, 0.2503, 0.3769], ["Ge", 0.2479, 0.9912, 0.3781], ["Ge", 0.9964, 0.7454, 0.3777], ["Ge", 0.2559, 0.5064, 0.3779], ["Ge", 0.4982, 0.2463, 0.3767], ["Ge", 0.7585, 0.0052, 0.3777], ["Ge", 0.5038, 0.7548, 0.3759], ["Ge", 0.7488, 0.4985, 0.3724], ["Ge", 0.125, 0.125, 0.3285], ["Ge", 0.375, 0.375, 0.3285], ["Ge", 0.125, 0.625, 0.3285], ["Ge", 0.375, 0.875, 0.3285], ["Ge", 0.625, 0.125, 0.3285], ["Ge", 0.875, 0.375, 0.3285], ["Ge", 0.625, 0.625, 0.3285], ["Ge", 0.875, 0.875, 0.3285], ["Ge", 0.0, 0.0, 0.2816], ["Ge", 0.25, 0.25, 0.2816], ["Ge", 0.0, 0.5, 0.2816], ["Ge", 0.25, 0.75, 0.2816], ["Ge", 0.5, 0.0, 0.2816], ["Ge", 0.75, 0.25, 0.2816], ["Ge", 0.5, 0.5, 0.2816], ["Ge", 0.75, 0.75, 0.2816], ["Ge", 0.125, 0.375, 0.2347], ["Ge", 0.375, 0.125, 0.2347], ["Ge", 0.125, 0.875, 0.2347], ["Ge", 0.375, 0.625, 0.2347], ["Ge", 0.625, 0.375, 0.2347], ["Ge", 0.875, 0.125, 0.2347], ["Ge", 0.625, 0.875, 0.2347], ["Ge", 0.875, 0.625, 0.2347], ["Ge", 0.0, 0.25, 0.1877], ["Ge", 0.25, 0.0, 0.1877], ["Ge", 0.0, 0.75, 0.1877], ["Ge", 0.25, 0.5, 0.1877], ["Ge", 0.5, 0.25, 0.1877], ["Ge", 0.75, 0.0, 0.1877], ["Ge", 0.5, 0.75, 0.1877], ["Ge", 0.75, 0.5, 0.1877], ["Ge", 0.125, 0.125, 0.1408], ["Ge", 0.375, 0.375, 0.1408], ["Ge", 0.125, 0.625, 0.1408], ["Ge", 0.375, 0.875, 0.1408], ["Ge", 0.625, 0.125, 0.1408], ["Ge", 0.875, 0.375, 0.1408], ["Ge", 0.625, 0.625, 0.1408], ["Ge", 0.875, 0.875, 0.1408], ["Ge", 0.9986, 0.0026, 0.0909], ["Ge", 0.2527, 0.2473, 0.0911], ["Ge", 0.9957, 0.506, 0.091], ["Ge", 0.2389, 0.7617, 0.0939], ["Ge", 0.4977, 0.9985, 0.0934], ["Ge", 0.7487, 0.2501, 0.0934], ["Ge", 0.4883, 0.5104, 0.0948], ["Ge", 0.7504, 0.7508, 0.0913], ["Ge", 0.13, 0.3843, 0.0447], ["Ge", 0.3709, 0.1089, 0.0434], ["Ge", 0.1252, 0.8838, 0.041], ["Ge", 0.365, 0.6442, 0.0474], ["Ge", 0.6152, 0.3812, 0.0535], ["Ge", 0.8655, 0.1201, 0.0421], ["Ge", 0.6191, 0.8736, 0.0447], ["Ge", 0.8664, 0.6274, 0.039], ["Ge", 0.9711, 0.2827, 0.0047], ["Ge", 0.2638, 0.9782, 0.9835], ["Ge", 0.9893, 0.7674, 0.9928], ["Ge", 0.23, 0.5445, 0.9969], ["Ge", 0.5187, 0.2367, 0.0081], ["Ge", 0.7481, 0.9791, 0.9925], ["Ge", 0.5095, 0.7352, 0.9959], ["Ge", 0.709, 0.5028, 0.9979], ["Zr", 0.5489, 0.9005, 0.5947], ["O", 0.0645, 0.3065, 0.7997], ["Y", 0.3208, 0.1932, 0.9167], ["O", 0.546, 0.5262, 0.6169], ["Zr", 0.4382, 0.0089, 0.8039], ["O", 0.8785, 0.5402, 0.587], ["O", 0.0535, 0.8784, 0.7582], ["O", 0.0524, 0.5501, 0.5105], ["O", 0.2977, 0.2383, 0.6211], ["Zr", 0.3511, 0.3219, 0.734], ["O", 0.6808, 0.5134, 0.6897], ["O", 0.6912, 0.712, 0.8674], ["O", 0.3664, 0.0693, 0.8617], ["O", 0.7894, 0.6945, 0.6512], ["O", 0.606, 0.6309, 0.4913], ["O", 0.3006, 0.5089, 0.5831], ["O", 0.1589, 0.2155, 0.8753], ["O", 0.3197, 0.9215, 0.5034], ["O", 0.0358, 0.0359, 0.8411], ["O", 0.8547, 0.345, 0.7483], ["O", 0.6406, 0.1437, 0.4812], ["Y", 0.8163, 0.8054, 0.9112], ["Zr", 0.6744, 0.7977, 0.8091], ["Y", 0.6884, 0.4855, 0.7637], ["O", 0.0089, 0.7958, 0.9333], ["Y", 0.5091, 0.3227, 0.8342], ["O", 0.3144, 0.2643, 0.7972], ["Zr", 0.2655, 0.0305, 0.5541], ["O", 0.1757, 0.0836, 0.9548], ["O", 0.4353, 0.3095, 0.9648], ["O", 0.5016, 0.7884, 0.9414], ["O", 0.6526, 0.1859, 0.9826], ["O", 0.021, 0.2795, 0.9487], ["O", 0.4938, 0.4245, 0.769], ["O", 0.5439, 0.9156, 0.8511], ["O", 0.8323, 0.8027, 0.7713], ["O", 0.6315, 0.0486, 0.6167], ["O", 0.5903, 0.8608, 0.6635], ["O", 0.2255, 0.7174, 0.7345], ["O", 0.8638, 0.9311, 0.6257], ["O", 0.802, 0.1202, 0.8029], ["O", 0.1402, 0.105, 0.4925], ["O", 0.8346, 0.6098, 0.9225], ["O", 0.5452, 0.2692, 0.599], ["O", 0.3184, 0.553, 0.9471], ["Zr", 0.6147, 0.3732, 0.65], ["Y", 0.8133, 0.1122, 0.65], ["O", 0.2785, 0.4772, 0.733], ["O", 0.3992, 0.0303, 0.9493], ["Y", 0.1661, 0.7115, 0.9015], ["O", 0.8483, 0.3782, 0.9854], ["O", 0.3257, 0.934, 0.6855], ["Y", 0.4635, 0.1375, 0.652], ["O", 0.7869, 0.3646, 0.629], ["Zr", 0.1255, 0.2473, 0.6314], ["Zr", 0.4761, 0.8785, 0.7152], ["Zr", 0.4657, 0.4635, 0.9291], ["O", 0.1177, 0.0984, 0.5941], ["Y", 0.4114, 0.6162, 0.764], ["O", 0.4752, 0.0708, 0.7253], ["O", 0.9946, 0.1795, 0.6734], ["Zr", 0.2143, 0.8053, 0.7963], ["O", 0.6048, 0.925, 0.7658], ["Y", 0.6699, 0.1071, 0.7461], ["O", 0.959, 0.6479, 0.7162], ["O", 0.5718, 0.5934, 0.9831], ["O", 0.6051, 0.6555, 0.7801], ["O", 0.3681, 0.367, 0.8838], ["Y", 0.194, 0.455, 0.8287], ["Y", 0.1259, 0.5853, 0.5721], ["Zr", 0.1633, 0.1493, 0.8135], ["Zr", 0.7265, 0.5347, 0.8745], ["O", 0.1027, 0.6142, 0.9732], ["O", 0.0483, 0.3599, 0.5889], ["Y", 0.9016, 0.8359, 0.6922], ["O", 0.4629, 0.3197, 0.6829], ["O", 0.5709, 0.9713, 0.5305], ["Zr", 0.9572, 0.665, 0.788], ["Y", 0.0285, 0.1119, 0.91], ["O", 0.6624, 0.4374, 0.9429], ["Y", 0.6581, 0.1523, 0.5556], ["O", 0.0772, 0.8999, 0.663], ["O", 0.6952, 0.3802, 0.8222], ["O", 0.5486, 0.5058, 0.8732], ["O", 0.2686, 0.6904, 0.5287], ["O", 0.9972, 0.7543, 0.5855], ["O", 0.4001, 0.8303, 0.7764], ["Y", 0.4404, 0.6233, 0.5595], ["Zr", 0.9197, 0.9775, 0.7911], ["O", 0.8452, 0.8506, 0.9861], ["Zr", 0.135, 0.5761, 0.711], ["O", 0.4715, 0.6946, 0.7], ["O", 0.8318, 0.0075, 0.7203], ["Y", 0.8675, 0.2958, 0.8256], ["O", 0.0734, 0.5356, 0.7766], ["O", 0.5596, 0.141, 0.8079], ["O", 0.0373, 0.1142, 0.7607], ["O", 0.665, 0.2096, 0.6833], ["O", 0.1038, 0.5277, 0.8832], ["O", 0.2654, 0.8482, 0.9478], ["Zr", 0.8286, 0.7093, 0.5805], ["Y", 0.6882, 0.0646, 0.8641], ["Zr", 0.407, 0.9008, 0.9032], ["O", 0.4589, 0.4595, 0.5147], ["O", 0.6415, 0.7435, 0.5866], ["O", 0.7223, 0.9788, 0.934], ["O", 0.0644, 0.7462, 0.8322], ["O", 0.4265, 0.7645, 0.6102], ["O", 0.195, 0.8866, 0.5824], ["Y", 0.2494, 0.7965, 0.6435], ["O", 0.9055, 0.3635, 0.4937], ["Y", 0.8734, 0.5165, 0.6633], ["O", 0.2082, 0.2262, 0.7081], ["Zr", 0.019, 0.9348, 0.5923], ["O", 0.8078, 0.9114, 0.8452], ["Y", 0.1546, 0.0151, 0.714], ["Zr", 0.743, 0.272, 0.933], ["Zr", 0.5986, 0.6717, 0.6524], ["O", 0.0461, 0.4177, 0.6861], ["O", 0.8421, 0.1807, 0.5809], ["O", 0.612, 0.2352, 0.8921], ["O", 0.8277, 0.5692, 0.8136], ["Zr", 0.0131, 0.2859, 0.7313], ["O", 0.8067, 0.7487, 0.5172], ["O", 0.3159, 0.2084, 0.524], ["O", 0.8449, 0.1669, 0.8926], ["Zr", 0.8753, 0.3527, 0.5666], ["O", 0.8479, 0.3956, 0.8882], ["O", 0.2833, 0.8349, 0.8605], ["O", 0.1487, 0.6301, 0.6477], ["Y", 0.9777, 0.4804, 0.9325], ["O", 0.9774, 0.9665, 0.5279], ["O", 0.4022, 0.0181, 0.595], ["O", 0.7189, 0.3203, 0.5273], ["O", 0.2531, 0.0044, 0.7832], ["Y", 0.383, 0.3458, 0.5687], ["O", 0.2812, 0.6271, 0.8169]]}, "definitions": "The barrier for holes is the channel's valence edge less the insulator's, and that for electrons is the insulator's conduction edge less the channel's. By our own rule, the glass's valence edge passes over one filled level for every 20 anions, which in oxides usually puts it 0.2 to 0.7 eV under the highest, and with nitrogen can put it further. Its conduction edge passes over up to as many empty levels that are spread over fewer than ten atoms.", "run_times": ["r²SCAN and HSE06 on the channel's crystal in our DFT code (8 atoms): 44 s on 16 vCPUs (Intel Xeon).", "melt, quench and vibrations of the glass with PET-MAD, 6 runs (99 atoms): 1,968 to 2,516 s each on 4 vCPUs (AMD EPYC).", "r²SCAN relaxation of the glass in our DFT code, 6 runs (99 atoms): 97 to 996 s each on 16 vCPUs (AMD EPYC, Intel Xeon).", "levels of the glass in our DFT code, once with HSE06 and twice with dielectric-dependent PBE0, 6 runs (99 atoms): 216 to 471 s each on 16 vCPUs (AMD EPYC, Intel Xeon).", "melt and quench of the insulator on the channel with PET-MAD, 10 runs (225 atoms): 667 to 1,393 s each on 16 vCPUs (AMD EPYC, Intel Xeon).", "r²SCAN relaxation of the stack in our DFT code, 10 runs (225 atoms): 245 to 589 s each on 16 vCPUs (AMD EPYC, Intel Xeon)."]}